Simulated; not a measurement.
{"property": "XPS core-level shifts at a defect", "host": "rhombohedral LaAlO₃", "formula": "LaAlO3", "space_group": "R-3c", "defect": "Sn on a site of Al", "symbol": "Sn_Al(+1)", "charge": 1, "series": ["Core-level shifts of the host's atoms around a guest on a site of Al in rhombohedral LaAlO₃"], "method": "Every value is calculated by DFT, and not measured, in the plane-wave PAW program VASP 6.6.1. The cell has 160 sites, on a lattice from r²SCAN in our DFT code, with one mean-value k-point, a cutoff of 410 eV and the PAW files Al_GW, La, O and Sn_d. The start is the lowest state of this charge in an earlier search of many sites, shapes and spins, in r²SCAN and HSE06. Its relaxation is in the meta-GGA r²SCAN, as a closed shell. That state's bonds, charges and core levels are used to choose at most three atoms, within 5.5 Å of the defect. On that structure, r²SCAN, the screened hybrid HSE06 and the GGA PBEsol give each one's binding energy as the difference of two total energies (ΔSCF), without and with a whole core hole. Its electron leaves the cell, the valence electrons relax, and the atoms and the other core electrons are held. The hole has no spin, and there is no spin–orbit coupling. Such an energy holds a constant of the PAW file, so only its shift is given, from a reference in the same supercell. Our own code aligns each cell with the perfect one by its far atoms' core levels, and takes out the potential of a charged defect's images, as Kumagai and Oba's point charges (Phys. Rev. B 89, 195205) in the crystal's calculated static permittivity. Bader charges are from critic2, with the smooth valence density summed in the whole density's basins, so they can differ from all-electron ones. The warm-ups start from neutral atoms' density, which in a charged cell draws a harmless warning from VASP's mixer (BRMIX).", "definitions": "A positive shift is to a higher binding energy. It's that between two peaks of one sample, with one Fermi level, in the limit of few defects. A defect that moves the Fermi level also moves all the peaks together, which isn't counted. A charged defect's own potential is counted, with no screening by free carriers or by a nearby defect of the other sign. The initial-state part is from the Kohn–Sham core level in the ground state, and the screening part is the rest, which is negative where the electrons screen the hole better than at the reference. The final state is the one that an SCF with a closed shell reached, and there are no satellites, widths or intensities. Few atoms lie beside a dilute defect, so a shift doesn't show that its peak could be seen. A small v is a vacancy.", "lab_check": "This method missed its lab check, whose mark was a mean miss of 25%. On 36 shifts of a host's atom with one or two known bonds changed, r²SCAN's mean miss was 0.63 eV, or 56% of the measured shifts' mean size (59% in HSE06 and 52% in PBEsol). Of the 34 that were measured at 0.3 eV or more, it gave 33 the right sign and 1 almost no shift, but it gave the smaller shift of Si–H in silicon the wrong sign. All are lines of O, C, Si, Ge or As, so no metal's line was checked, and none was measured at a lone defect in a bulk crystal. They are of the same bond at a surface, at an interface or in a film, where its strain, screening and charge differ. Our shift was too large in 13 of the 14 where our defect was charged (mostly O–H), and too small in 15 of the 22 where it was neutral. On 6 shifts between two forms of a guest, mostly in heavily doped or implanted samples, r²SCAN's mean miss was 2.55 eV (89%), with every sign right. Most of that miss is from two shifts in SiO₂ between forms of opposite charge, which it made about 2.5 times too large.", "known_error": "In our tests in r²SCAN, a cell about twice as large moved 35 shifts at 16 charged defects by a mean 0.02 eV (1.5% of their mean size) and at most 0.08, and 12 shifts at 6 neutral ones by a mean 0.04 eV (6%) and at most 0.15, at a deep defect in silicon. A cutoff of 600 eV with harder PAW files for the light elements moved 20 shifts by a mean 0.01 eV (0.7%). Like atoms' core levels in the perfect cells differ by up to 0.04 eV, and mostly by under 0.01, so a shift of under 0.1 eV means little. Searching 47 defects again, with three times the random moves, found a state that was over 0.1 eV lower at 5 of their 154 stable charges (3%), all in oxides.", "notes": ["Sn's own line isn't given, as this defect is the reference for Sn's other forms in this crystal.", "In our tests on a few gas molecules, the frozen core of this PAW file for Al put two Al 2p shifts a mean 0.15 eV (12%) off all-electron ΔSCF's in PySCF."], "lines": [{"line": "O 1s", "atom": "O5", "which": "the O whose bonds the defect changes most, or one of several such, which is on or near a site of its own, 2.0 Å from the nearest part of the defect", "neighbours_in_r²SCAN": "1 Al at 1.87 Å, 1 Sn at 2.00 Å and 4 La at 2.51 to 3.02 Å", "Bader_charge_in_r²SCAN_e": -1.46, "against": "the line of O in the perfect crystal", "shift_eV": {"r²SCAN": 0.56, "HSE06": 0.58, "PBEsol": 0.51}, "agreement_between_methods": "The three methods agree on the sign. They span 0.07 eV, or 13% of their mean size.", "parts_in_r²SCAN_eV": {"initial_state": 0.64, "screening": -0.08}, "alignment_and_images_included_in_r²SCAN_eV": 0.22, "reference_sites_in_r²SCAN": [{"neighbours": "2 Al at 1.90 Å and 4 La at 2.52 to 2.85 Å", "Bader_charge_e": -1.55}]}, {"line": "Al 2p", "atom": "Al17", "which": "of the Al at and around the defect, the one with the largest initial-state shift, which is on or near a site of its own, 5.4 Å from the nearest part of the defect", "neighbours_in_r²SCAN": "6 O at 1.90 to 1.91 Å", "Bader_charge_in_r²SCAN_e": 2.52, "against": "the line of Al in the perfect crystal", "shift_eV": {"r²SCAN": 0.1, "HSE06": 0.1, "PBEsol": 0.09}, "agreement_between_methods": "The three methods agree that it's within 0.1 eV of zero. They span 0.01 eV.", "parts_in_r²SCAN_eV": {"initial_state": 0.09, "screening": 0.01}, "alignment_and_images_included_in_r²SCAN_eV": 0.2, "reference_sites_in_r²SCAN": [{"neighbours": "6 O at 1.90 Å", "Bader_charge_e": 2.52}]}], "structure_in_r²SCAN": {"shape": "One Sn lies on a 6-fold site of Al, with 6 O at 2.00 Å.", "largest_force_eV_per_Å": 0.02, "triplet_above_the_closed_shell_at_this_structure_and_k_point_eV": 4.63, "nearest_and_most_shifted_atoms": {"columns": "atom, x, y and z (Å from the defect's middle), Bader charge (e), and initial-state shift (eV; Al 2p, La 3d and O 1s) from its own site in the perfect crystal, or for one of the defect's own atoms from its reference", "rows": ["Sn1 0.000 0.000 0.000 +2.56 –", "O2 0.257 -1.621 -1.148 -1.46 +0.64", "O3 1.537 -0.589 1.141 -1.46 +0.64", "O4 -0.257 1.621 1.148 -1.46 +0.64", "O5 -1.274 -1.037 1.146 -1.46 +0.64", "O6 -1.537 0.589 -1.141 -1.46 +0.64", "O7 1.274 1.037 -1.146 -1.46 +0.64", "La8 0.000 0.000 -3.360 +2.15 +0.19", "La9 0.000 0.001 3.360 +2.15 +0.19", "La10 2.772 -1.587 -1.118 +2.15 +0.15", "La11 -2.772 1.587 1.118 +2.15 +0.15", "La12 2.761 1.607 1.118 +2.15 +0.15", "La13 -2.761 -1.606 -1.118 +2.15 +0.15", "La14 0.012 -3.195 1.118 +2.15 +0.15", "La15 -0.012 3.195 -1.118 +2.15 +0.15", "Al16 -2.711 -1.573 2.210 +2.52 +0.09", "Al17 2.687 -4.657 -0.003 +2.52 +0.09"]}, "primitive_cell_Å": ["-2.6844 1.5498 4.3704", "-2.6844 -1.5498 -4.3704", "0.0000 -3.0997 4.3704"], "supercell_matrix": [[-1, 1, -1], [-1, 1, 3], [3, 1, -1]], "nearest_image_Å": 13.1}, "run_times": ["r²SCAN relaxation in VASP, with core levels and a triplet's single point (160 atoms): 2,235 s on 16 vCPUs (AMD EPYC).", "r²SCAN relaxation of the perfect cell in VASP, with core levels (160 atoms): 335 s on 16 vCPUs (Intel Xeon).", "r²SCAN single point in VASP, and its Bader charges in critic2, 2 runs (160 atoms): 338 to 485 s each on 16 vCPUs (AMD EPYC, Intel Xeon).", "r²SCAN single points without a core hole and with each, in VASP, from a semilocal warm-up, 3 runs (160 atoms): 584 to 1,689 s each on 16 vCPUs (AMD EPYC, Intel Xeon).", "HSE06 single point without a core hole, in VASP, from a semilocal warm-up, 2 runs (160 atoms): 1,939 to 2,095 s each on 16 vCPUs (AMD EPYC).", "HSE06 single point with a core hole, in VASP, from a semilocal warm-up, 4 runs (160 atoms): 1,308 to 3,041 s each on 16 vCPUs (AMD EPYC, Intel Xeon).", "PBEsol single points without a core hole and with each, in VASP, from a semilocal warm-up, 3 runs (160 atoms): 439 to 476 s each on 16 vCPUs (AMD EPYC).", "PBEsol single point without a core hole, in VASP, from a semilocal warm-up (160 atoms): 353 s on 16 vCPUs (AMD EPYC)."]}